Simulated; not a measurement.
{"formula": "RbCuCl4", "space_group": "P2_1/c", "property": "relaxed structure and formation energy", "method": {"name": "r²SCAN+rVV10", "program": "dft"}, "notes": ["A learned potential took the relaxation's first steps, and DFT finished it. No distortion of lower symmetry was looked for, except any that an order of spins or orbitals brings, so the crystal may be unstable against one.", "The hull is built from a list of measured and predicted phases of these elements, in the same method. Most of those were relaxed by a learned potential and then loosely by DFT, which in a few left the potential's cell as it was.", "In our tests the cohesive energies of 22 transition metals missed by 0.4 eV per atom on average, and a compound carries its elements' errors in proportion.", "A label such as Cl1 counts that element's sites, in the structure's order.", "The formation energy is relative to bcc Rb, fcc Cu and Cl₂ molecules."], "caution": "Some of these results are doubtful; see the notes after them.", "values": {"formation_energy_eV_per_atom": -1.209, "energy_above_hull_meV_per_atom": 35, "cohesive_energy_eV_per_atom": 2.91, "band_gap_eV": 0.95, "gap_is_direct": false, "least_direct_gap_eV": 1.0, "density_g_per_cm3": 3.02, "volume_Å3_per_atom": 26.64, "magnetic_order": "none", "dimensions_of_bonding": 3, "is_polar": false, "nearest_neighbours_Å": {"Cu–Cl": 2.15, "Rb–Cl": 3.29}, "neighbours": {"Rb": "10 Cl at 3.29 to 3.52 Å", "Cu": "4 Cl (2 at 2.15 and 2 at 2.18 Å) [CuCl₄ square]", "Cl1": "1 Cu at 2.15 Å and 3 Rb (1 at 3.29, 1 at 3.30 and 1 at 3.42 Å)", "Cl2": "1 Cu at 2.18 Å and 2 Rb at 3.44 and 3.52 Å"}, "lowest_mixture_of_other_formulas": [{"formula": "RbCuCl3", "space_group": "I4/mcm", "share_of_atoms": 0.833, "formation_energy_eV_per_atom": -1.451, "structure_is_from": "the Materials Project"}, {"formula": "Cl2", "space_group": "Cmce", "share_of_atoms": 0.167, "formation_energy_eV_per_atom": -0.207, "structure_is_from": "the Materials Project"}], "energy_above_that_mixture_meV_per_atom": 35}, "structure": {"cell": {"a": 6.847, "b": 5.776, "c": 9.39, "beta": 120.58}, "sites": [["Rb", "2a", 0, 0, 0], ["Cu", "2d", 0.5, 0, 0.5], ["Cl", "4e", 0.1372, 0.0131, 0.3916], ["Cl", "4e", 0.4592, 0.7171, 0.334]], "relaxed_in": "r²SCAN+rVV10", "before_relaxation": {"source": "a calculated one from the Alexandria database", "space_group": "P2_1/c", "cell": {"a": 7.134, "b": 5.946, "c": 10.046, "beta": 121.3}, "sites": [["Rb", "2a", 0, 0, 0], ["Cu", "2d", 0.5, 0, 0.5], ["Cl", "4e", 0.1445, 0.0103, 0.3895], ["Cl", "4e", 0.4677, 0.7351, 0.3385]]}}, "notes_on_the_results": {"notes": ["Another structure of this formula, one built by analogy with a form of RbAuCl₄, in space group C2/c, is level with the crystal, and has nearly the same volume.", "No lower state came from starting with parallel or opposed spins.", "The band gap is indirect, from the zone-boundary point k = (0.5, 0, 0) to Γ. The least direct gap lies at the zone-boundary point k = (0.5, 0, 0). Here k is in the reciprocal axes of the conventional cell.", "At its size, the gap in r²SCAN+rVV10 is typically 20 to 40% too narrow, by our tests, and can be under half the real one."], "on_the_method": {"known_error": "On compounds with a large volume per atom in our tests, it missed measured formation enthalpies by 0.06 eV per atom and volumes by 1.7% on average. Its competing phases and elements may have used any of our builds. Put on one zero, their energies agreed within 0.13 meV per atom in nine of ten, but about one magnetic run in fifty ended in another state."}}, "run_times": {"relaxation_and_ground_state": ["The learned potential PET-MAD, first guess at the structure, which DFT may not use (12 atoms): 17 s on 4 vCPUs (Intel Xeon).", "r²SCAN+rVV10 single point, 2 runs (12 atoms, 36 k-points): 7 s (light settings) and 23 s (spin-polarised) on 4 vCPUs.", "r²SCAN+rVV10 single point, 3 runs (12 atoms): from 8 s (36 k-points, spin-polarised, light settings) to 13 s (120 k-points) on 16 vCPUs (Intel Xeon), summing to 32 s.", "r²SCAN+rVV10 relaxation (12 atoms, 60 k-points, 5 steps): 10 s on 16 vCPUs (Intel Xeon).", "r²SCAN+rVV10 single point with band energies (12 atoms, 72 k-points, bands at 133 k-points): 9 s on 16 vCPUs (Intel Xeon).", "r²SCAN+rVV10 single point with band energies (12 atoms, 72 k-points, bands at 10 k-points): 9 s on 4 vCPUs (AMD EPYC).", "Together these used 17 vCPU-minutes."]}}